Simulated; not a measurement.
{"formula": "Nb2Ru3Si2", "space_group": "R3m", "property": "refractive index and optical absorption", "method": {"name": "r²SCAN by independent particles, moved to HSE06's gap, without excitons, local fields, phonons or spin–orbit coupling", "program": "dft", "known_error": "In our tests on 54 crystals with direct gaps over 1.2 eV, it missed the refractive index measured below the gap by 3% on average, while Abbe numbers were about a quarter too high, and absorption near the edge was often only half the measured."}, "notes": ["The onsets share the error of HSE06's gap. In our tests on 13 compounds of Ru, Rh or Os without moments, to which it gave under 2.3 eV, HSE06's gap was always wider than the measured one, by 0.35 eV on average.", "Coordinates of k are in the reciprocal axes of the conventional cell.", "The remaining notes are on the crystal's structure and ground state.", "In an intermetallic compound, boride, carbide or silicide of a transition metal, the gap in r²SCAN can be too wide as well as too narrow."], "values": {"refractive_index_at_long_wavelengths": 4.75, "electronic_permittivity": 22.6, "refractive_index_at_589_nm": 6.46, "refractive_index_at_589_nm_by_polarisation": {"across c": 6.6, "along c": 6.17}, "birefringence_at_long_wavelengths": 0.092, "birefringence_at_589_nm": 0.435, "abbe_number": null, "onset_of_direct_absorption_at_1_per_μm_eV": 1.24, "onset_above_band_gap_eV": 0.56, "onset_of_direct_absorption_at_10_per_μm_eV": 2.01, "direct_absorption_at_589_nm_per_μm": 17, "efficiency_of_an_ideal_solar_cell_0.5_μm_thick_by_direct_absorption_percent": 13.8}, "structure": {"cell": {"a": 4.24, "c": 20.675}, "sites": [["Nb", "3a", 0, 0, 0], ["Nb", "3a", 0, 0, 0.4889], ["Ru", "3a", 0, 0, 0.1217], ["Ru", "3a", 0, 0, 0.6185], ["Ru", "3a", 0, 0, 0.871], ["Si", "3a", 0, 0, 0.2504], ["Si", "3a", 0, 0, 0.7412]], "relaxed_in": "r²SCAN", "starting_structure": "a calculated one from the Open Quantum Materials Database"}, "ground_state": {"method": "r²SCAN", "program": "dft", "energy_above_hull_meV_per_atom": 45, "magnetic_order": "none"}, "notes_on_the_results": {"notes": ["Every transition is moved up by 0.53 eV, which makes the least direct gap 1.21 eV, as in HSE06. The band gap in HSE06 is 0.68 eV, and without phonons nothing is absorbed between the two.", "The transition across r²SCAN's least direct gap, at the zone-boundary point k = (0, 0.5, 1), is weak: its Kane energy 2|p|²/m is 0.59 eV, as a mean over polarisations (0.37 across c and 1.0 along c). The first transition at that point whose mean Kane energy is 1 eV or more lies 1.60 eV higher.", "The polarisations' onsets lie close together: their spread, from where one reaches 1 per μm to where all do, is 0.03 eV.", "Up to 8 eV, the mean ε₂, smoothed, has a peak of 34 at 3.5 eV.", "Light of 589 nm lies above the direct gap, so the index there is the real part of a complex one, which we haven't tested and which can change fast with the wavelength. The mean index doesn't rise from 656 nm to 486, where it is 5.84 and 5.54, so it has no Abbe number.", "Sunlight (AM1.5G) offers 61.1 mA/cm² above the band gap of 0.68 eV, of which a film 500 nm thick on a mirror, with no reflection at its front, absorbs 38.0 by direct transitions. With only the radiative loss of a perfect absorber with that gap, a film's efficiency would be 13.8%. With so indirect a gap a real film also absorbs with a phonon's help, as silicon does, and could be far more efficient."]}, "run_times": {"this_property": ["HSE06 single point with band energies (7 atoms, 196 k-points, bands at 4 k-points): 28 s on 16 vCPUs (AMD EPYC).", "r²SCAN single point with independent-particle optics, 2 runs (7 atoms, 338 k-points): 16 s (1 k-point for the optics, 35 empty bands) and 29 min (48 empty bands) on 4 vCPUs (AMD EPYC).", "Together these used 2.1 vCPU-hours."]}}